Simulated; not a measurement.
{"formula": "Ba2PO3N", "space_group": "Pnma", "property": "relaxed structure and formation energy", "method": {"name": "r²SCAN", "program": "dft", "known_error": "On oxides and halides in our tests, it missed measured formation enthalpies by 0.07 eV per atom and volumes by 1% on average. Its competing phases and elements may have used any of our builds. Put on one zero, their energies agreed within 0.13 meV per atom in nine of ten, but about one magnetic run in fifty ended in another state."}, "notes": ["A learned potential took the relaxation's first steps, and DFT finished it. No distortion of lower symmetry was looked for, except any that an order of spins or orbitals brings, so the crystal may be unstable against one.", "The hull is built from a list of measured and predicted phases of these elements, in the same method. Most of those were relaxed by a learned potential and then loosely by DFT, which in a few left the potential's cell as it was.", "A label such as Ba1 counts that element's sites, in the structure's order.", "The formation energy is relative to bcc Ba, black P (measured enthalpies usually start from red P or else from white P, which lies higher), O₂ molecules and N₂ molecules.", "Our list of phases has no other structure of this formula, so none was compared.", "The gap in r²SCAN is typically 20 to 30% too narrow, by our tests."], "structure": {"cell": {"a": 7.567, "b": 5.771, "c": 10.287}, "sites": [["Ba", "4c", -0.0025, 0.25, 0.1956], ["Ba", "4c", 0.3413, 0.25, 0.9147], ["P", "4c", 0.2704, 0.25, 0.5778], ["O", "4c", 0.4785, 0.25, 0.5825], ["O", "8d", 0.2107, 0.0323, 0.6601], ["N", "4c", 0.1835, 0.25, 0.438]], "relaxed_in": "r²SCAN", "before_relaxation": {"source": "a calculated one from the Open Quantum Materials Database", "space_group": "Pnma", "cell": {"a": 7.567, "b": 5.763, "c": 10.245}, "sites": [["Ba", "4c", 0.0002, 0.25, 0.1943], ["Ba", "4c", 0.3429, 0.25, 0.9129], ["P", "4c", 0.2681, 0.25, 0.5769], ["O", "4c", 0.4775, 0.25, 0.585], ["O", "8d", 0.2061, 0.0307, 0.6593], ["N", "4c", 0.1834, 0.25, 0.4353]]}}, "values": {"formation_energy_eV_per_atom": -2.608, "energy_above_hull_meV_per_atom": 0, "cohesive_energy_eV_per_atom": 5.58, "band_gap_eV": 4.1, "gap_is_direct": true, "least_direct_gap_eV": 4.1, "density_g_per_cm3": 5.44, "volume_Å3_per_atom": 16.04, "magnetic_order": "none", "dimensions_of_bonding": 3, "is_polar": false, "nearest_neighbours_Å": {"P–N": 1.58, "P–O": 1.58, "Ba–O": 2.71}, "neighbours": {"Ba1": "7 O at 2.71 to 3.12 Å and 2 N at 2.74 and 2.86 Å", "Ba2": "7 O at 2.74 to 3.16 Å and 3 N (2 at 2.90 and 1 at 3.00 Å) [1 more O at 3.57 Å]", "P": "3 O at 1.58 Å and 1 N at 1.58 Å", "O1": "1 P at 1.58 Å and 4 Ba (1 at 2.74, 1 at 2.86 and 2 at 3.12 Å)", "O2": "1 P at 1.58 Å and 5 Ba at 2.71 to 3.16 Å", "N": "1 P at 1.58 Å and 5 Ba at 2.74 to 3.00 Å"}, "shortest_distances_of_other_pairs_Å": {"Ba–P": 3.25, "Ba–Ba": 3.86}, "lowest_mixture_of_other_formulas": [{"formula": "Ba3(PO4)2", "space_group": "R-3m", "share_of_atoms": 0.531, "formation_energy_eV_per_atom": -3.151, "structure_is_from": "the Materials Project"}, {"formula": "Ba3P3N7", "space_group": "P2/c", "share_of_atoms": 0.265, "formation_energy_eV_per_atom": -1.146, "structure_is_by_analogy": true}, {"formula": "BaO", "space_group": "Fm-3m", "share_of_atoms": 0.204, "formation_energy_eV_per_atom": -2.759, "structure_is_from": "the Materials Project"}], "energy_above_that_mixture_meV_per_atom": -69}, "notes_on_the_results": {"notes": ["Through its 7 O and 2 N, Ba1 shares faces with 8 Ba, edges with 2 Ba and 3 P, and corners with 5 Ba and 3 P. Through its 7 O and 3 N, Ba2 shares faces with 8 Ba and 1 P, edges with 2 Ba and 3 P, and corners with 9 Ba and 1 P. Through its 3 O and 1 N, P shares a face with 1 Ba, edges with 6 Ba, and corners with 4 Ba.", "The relaxed crystal is itself among the listed phases, one from OQMD.", "No moments survive from a start with parallel spins.", "The band gap is direct, at Γ."]}, "run_times": {"relaxation_and_ground_state": ["The learned potential PET-MAD, first guess at the structure, which DFT may not use (28 atoms): 19 s on 4 vCPUs (AMD EPYC).", "r²SCAN single point (28 atoms, 24 k-points, spin-polarised): 33 s on 4 vCPUs (AMD EPYC).", "r²SCAN single point (28 atoms, 90 k-points): 10 s on 16 vCPUs (AMD EPYC).", "r²SCAN relaxation (28 atoms, 24 k-points, 6 steps): 15 s on 16 vCPUs (AMD EPYC).", "r²SCAN single point with band energies (28 atoms, 24 k-points, bands at 57 k-points): 18 s on 16 vCPUs (AMD EPYC).", "r²SCAN single point with band energies (28 atoms, 24 k-points, bands at 4 k-points): 19 s on 4 vCPUs (AMD EPYC).", "Together these used 16 vCPU-minutes."]}}